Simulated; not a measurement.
{"formula": "Ag2ZnIn2S5", "space_group": "Cm", "property": "point defect", "of": {"defect": "interstitial H"}, "method": {"name": "r²SCAN supercell at one k-point, searched from several starting structures in PBEsol, corrected for its size, and set against HSE06's band edges", "program": "VASP 6.6.1, with our DFT code for the band edges and the permittivity, and pydefect 0.10.1 for the correction", "known_error": "Hydrogen's levels were 0.07 eV from measured ones on average in eight semiconductors; formation energies were 0.5 eV off for Schottky and Frenkel pairs, nearly all in halides, and a like calculation of neutral oxygen vacancies was 0.8 eV off."}, "notes": ["Charges from +1 to −1 were calculated, in a supercell of 50 atoms whose images lie 9.9 Å apart. There, at one mean-value k-point, away from Γ, VASP relaxed twelve defect structures with PBEsol, and then, with r²SCAN, the best at each charge that the defect held. A relaxation stops, often at its first step in the second functional, once it is predicted to gain under 4 meV more in the first or 8 meV in the second, and that gain is counted. One that runs out of steps may have up to 50 meV left. The size correction (after Kumagai and Oba) uses a static permittivity of 9.2 to 10.2 by axis.", "H₂ is taken as no richer than at 1000 K and 1 bar, and all else is at 0 K. Steam and hydrogen's other gaseous compounds are counted only as solids at 0 K, so in a crystal that hydrogen reduces easily the true formation energy is higher.", "Only its likeliest places were calculated, so a lower one may have been missed. Only the nearest neighbours are listed, so longer bonds may be left out.", "The remaining notes are on the crystal's structure and ground state.", "r²SCAN puts Cu's and Ag's filled d levels too high, so such a compound's gap is typically 0.6 to 1.1 eV too narrow, and can close."], "structure": {"cell": {"a": 20.972, "b": 3.984, "c": 5.849, "beta": 106.12}, "sites": [["Ag", "2a", 0, 0, 0], ["Ag", "2a", 0.2118, 0, 0.206], ["Zn", "2a", 0.4117, 0, 0.4127], ["In", "2a", 0.6032, 0, 0.6118], ["In", "2a", 0.8092, 0, 0.8003], ["S", "2a", 0.1066, 0, 0.8678], ["S", "2a", 0.3167, 0, 0.067], ["S", "2a", 0.5033, 0, 0.2746], ["S", "2a", 0.7061, 0, 0.4747], ["S", "2a", 0.903, 0, 0.6209]], "relaxed_in": "r²SCAN", "starting_structure": "a calculated one, made by putting other elements into a structure from the Materials Project or the Crystallography Open Database and relaxing it with the learned potential PET-OMat"}, "values": {"host_band_gap_eV": 1.24, "stable_charges": [1, 0], "transition_levels": [{"charges": "+1/0", "above_valence_band_eV": 1.22, "below_conduction_band_eV": 0.02, "kind": "shallow donor"}], "formation_energy_with_fermi_level_at_valence_band_top_eV": {"+1": 0.32, "0": 1.54, "-1": 2.87}, "formation_energy_with_fermi_level_in_mid_gap_eV": 0.94, "growth_for_these_energies": {"favours_the_defect": "most", "chemical_potentials_from_elements_at_0_K_eV": {"H": -0.71}, "in_equilibrium_with": ["H₂ gas at 1000 K and 1 bar"]}}, "ground_state": {"method": "r²SCAN", "program": "our DFT code", "energy_above_hull_meV_per_atom": 21, "magnetic_order": "none"}, "notes_on_the_results": {"notes": ["Aligned by the mean electrostatic potential, HSE06's valence-band top lies 0.47 eV below r²SCAN's, and its conduction-band bottom 0.18 eV above r²SCAN's, whose gap is 0.60 eV with the supercell's settings. Unless it is said below, a deep level stays put while those edges move, so its depth changes by that edge's shift.", "The level (+1/0) is shallow: no deeper state of its electron was found by a search that began in PBEsol, and a hydrogen-like model with a calculated band mass of 0.16 free-electron masses binds it by roughly 0.023 eV. No negative state was found to be stable in the gap (though the crossing (+1/−1) lies only 0.03 eV inside the conduction band).", "At a charge of +1, it has 1 S at 1.39 Å, and one Ag atom has moved 0.8 Å away from it.", "At a charge of −1 it or the atoms near it can rearrange, but the best such structure that was found misses being stable by 0.09 eV where it comes nearest: it has 2 In at 1.92 Å."]}, "run_times": {"this_property": ["Our DFT code, r²SCAN single point (10 atoms, 40 k-points): 11 s on 4 vCPUs (Intel Xeon Platinum 8259CL).", "Our DFT code, HSE06 single point (10 atoms, 100 k-points): 4.2 min on 16 vCPUs (AMD EPYC).", "Our DFT code, r²SCAN single point with band energies (10 atoms, 100 k-points, bands at 4 k-points): 17 s on 4 vCPUs (AMD EPYC).", "Our DFT code, r²SCAN DFPT Γ-point phonons, permittivity and Born charges with their ground state (10 atoms, 160 k-points, further k-points of its own for the field's response): 12 min on 4 vCPUs (Intel Xeon Platinum 8124M).", "pydefect, finite-size charge corrections, 12 runs: 2 to 3 s each on 4 vCPUs (Intel Xeon), summing to 31 s.", "Its runs, timed or not, include those on the perfect crystal, and any on an element, but not those behind its hull of competing phases."]}}